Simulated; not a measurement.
{"formula": "Rb4Pm3TmS8", "space_group": "R-3m", "property": "relaxed structure and formation energy", "method": {"name": "r²SCAN+rVV10", "program": "our DFT code"}, "notes": ["A learned potential took the relaxation's first steps, and DFT finished it. No distortion of lower symmetry was looked for, except any that an order of spins or orbitals brings, so the crystal may be unstable against one.", "The hull is built from a list of measured and predicted phases of these elements, in the same method. Most of those were relaxed by a learned potential and then loosely by DFT, which in a few left the potential's cell as it was.", "The density takes Pm's mass number as 145.", "A label such as Rb1 counts that element's sites, in the structure's order.", "The formation energy is relative to bcc Rb, double hcp Pm, hcp Tm (taken without spin, though weak 5d moments would lower that metal by about 25 meV per atom in r²SCAN with 4f frozen) and orthorhombic S₈.", "Our list of phases has no other structure of this formula, so none was compared.", "Pm and Tm are calculated as trivalent, with their 4f electrons held in the core, so those moments and levels are left out. Their PAW files are pslibrary's, regenerated with an added f projector that was set by agreement with VASP.", "Holding 4f in the core leaves false steps in formation energy from one lanthanide to the next. The energy above the hull mostly cancels these steps. A frozen 4f shell overstates the lanthanides' contraction. In our r²SCAN tests against measured cells, insulators' volumes were typically 2% too large with Pr or Nd and 1 to 2% too small with Dy to Tm, against 0.5% too large with Y, La or Lu. Tm's empty 4f level may really lie below the conduction band, and narrow the gap.", "Promethium has no stable isotope, so this crystal is radioactive.", "The gap in r²SCAN+rVV10 is usually too narrow, unless a real 4f level lies inside it."], "caution": "Some of these results are doubtful; see the notes after them.", "values": {"formation_energy_eV_per_atom": -2.148, "energy_above_hull_meV_per_atom": 6, "band_gap_eV": 2.51, "density_g_per_cm3": 4.46, "volume_Å3_per_atom": 27.96, "magnetic_order_without_4f_moments": "none", "dimensions_of_bonding": 3, "is_polar": false, "nearest_neighbours_Å": {"Tm–S": 2.75, "Pm–S": 2.82, "Rb–S": 3.3}, "neighbours": {"Rb1": "6 S at 3.37 Å [RbS₆ octahedron, angles 78 to 102°]", "Rb2": "6 S at 3.30 Å [RbS₆ octahedron, angles 75 to 105°]", "Pm": "6 S (2 at 2.82 and 4 at 2.84 Å) [PmS₆ octahedron, angles 83 to 97°]", "Tm": "6 S at 2.75 Å [TmS₆ octahedron, angles 87 to 93°]", "S1": "3 Pm at 2.82 Å and 3 Rb at 3.30 Å", "S2": "1 Tm at 2.75 Å, 2 Pm at 2.84 Å and 3 Rb (2 at 3.30 and 1 at 3.37 Å)"}, "lowest_mixture_of_other_formulas": [{"formula": "RbPmS2", "space_group": "R-3m", "share_of_atoms": 0.75, "formation_energy_eV_per_atom": -2.145, "structure_is_by_analogy": true}, {"formula": "RbTmS2", "space_group": "R-3m", "share_of_atoms": 0.25, "formation_energy_eV_per_atom": -2.182, "structure_is_from": "the Materials Project"}], "energy_above_that_mixture_meV_per_atom": 6}, "structure": {"cell": {"a": 8.233, "c": 22.862}, "sites": [["Rb", "3a", 0, 0, 0], ["Rb", "9e", 0.5, 0, 0], ["Pm", "9d", 0.5, 0, 0.5], ["Tm", "3b", 0, 0, 0.5], ["S", "6c", 0, 0, 0.2333], ["S", "18h", 0.1619, 0.8381, 0.5652]], "relaxed_in": "r²SCAN+rVV10", "before_relaxation": {"source": "a calculated one from the Alexandria database", "space_group": "R-3m", "cell": {"a": 8.305, "c": 23.12}, "sites": [["Rb", "3a", 0, 0, 0], ["Rb", "9e", 0.5, 0, 0], ["Pm", "9d", 0.5, 0, 0.5], ["Tm", "3b", 0, 0, 0.5], ["S", "6c", 0, 0, 0.2324], ["S", "18h", 0.1623, 0.8377, 0.5645]]}}, "notes_on_the_results": {"notes": ["Through its 6 S, Pm shares edges with 4 Pm and 2 Tm. Through its 6 S, Tm shares edges with 6 Pm. That count leaves out Rb.", "No moments survive from a start with parallel spins.", "Whether the band gap is direct is left open, since the calculated cell is nearly 4 copies of a smaller one, whose bands it folds together."], "on_the_method": {"known_error": "On compounds with a large volume per atom in our tests, it missed measured formation enthalpies by 0.06 eV per atom and volumes by 1.7% on average. Its competing phases and elements may have used any of our builds. Put on one zero, their energies agreed within 0.13 meV per atom in nine of ten, but about one magnetic run in fifty ended in another state."}}, "run_times": {"relaxation_and_ground_state": ["The learned potential PET-OMat, first guess at the structure, which DFT may not use (16 atoms): 9 s on 4 vCPUs (AMD EPYC).", "Our DFT code, r²SCAN+rVV10 single point, 2 runs (16 atoms): 8 s (108 k-points) and 18 s (25 k-points, spin-polarised) on 4 vCPUs.", "Our DFT code, r²SCAN+rVV10 relaxation (16 atoms, 25 k-points, 4 steps): 4 s on 16 vCPUs (AMD EPYC).", "Our DFT code, r²SCAN+rVV10 single point with band energies (16 atoms, 25 k-points, bands at 35 k-points): 5 s on 16 vCPUs (AMD EPYC).", "Our DFT code, r²SCAN+rVV10 single point with band energies (16 atoms, 25 k-points, bands at 3 k-points): 5 s on 4 vCPUs (AMD EPYC).", "Together these used 5.1 vCPU-minutes."]}}